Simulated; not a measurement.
{"formula": "Ba3Rh2Zn", "space_group": "P2_1/c", "property": "plasma frequency and Fermi velocity", "method": {"name": "r²SCAN", "program": "The DFT code and BoltzTraP2 26.3.1", "known_error": "In our tests on 28 metals, its plasma frequencies missed the measured ones by 13% in the median and were mostly too high, most of all in the magnets Fe and FeSn, at 1.7 and 2.6 times the measured."}, "notes": ["BoltzTraP2 interpolated the bands from 4600 irreducible k-points. The sums over the Fermi surface are at 300 K, without spin–orbit coupling. The plasma frequency is Drude's, unscreened. All electrons are taken to have one mean free path λ, which isn't calculated. Correlations that make electrons heavier are left out."], "structure": {"cell": {"a": 6.542, "b": 12.246, "c": 9.934, "beta": 109.23}, "sites": [["Ba", "4e", 0.1849, 0.2322, 0.3401], ["Ba", "4e", 0.2176, 0.5886, 0.9733], ["Ba", "4e", 0.2962, 0.5401, 0.5943], ["Rh", "4e", 0.2037, 0.519, 0.2671], ["Rh", "4e", 0.3721, 0.1433, 0.6566], ["Zn", "4e", 0.3929, 0.6958, 0.3197]], "relaxed_in": "r²SCAN", "starting_structure": "a calculated one from the Alexandria database"}, "values": {"plasma_frequency_eV": 1.31, "rms_fermi_velocity_1e5_m_per_s": 2.61, "resistivity_times_mean_free_path_1e-16_ohm_m2": 80.9, "lowest_plasma_frequency_eV": 1.05, "highest_plasma_frequency_eV": 1.65, "resistivity_times_mean_free_path_along_best_axis_1e-16_ohm_m2": 52.1, "resistivity_times_mean_free_path_along_worst_axis_1e-16_ohm_m2": 122}, "ground_state": {"method": "r²SCAN", "program": "dft", "energy_above_hull_meV_per_atom": 14, "magnetic_order": "none"}, "notes_on_the_results": {"notes": ["The plasma frequency is 1.65 eV along b, 1.13 at 5° from the normal to the ab plane and 1.05 at 5° from a, with a root mean square of 1.31. On their own k-mesh, these sums have 0.30 states per eV and atom at the Fermi level.", "The resistivity times λ is 52.1 × 10⁻¹⁶ Ω m² along b, 103 at 4° from the normal to the ab plane and 122 at 4° from a, with a harmonic mean of 80.9."]}, "run_times": {"this_property": ["r²SCAN single point with band energies, 19 runs (24 atoms, 72 k-points): from 47 s (bands at 228 k-points) to 8.7 min (bands at 554 k-points) on 16 vCPUs, summing to 54 min.", "BoltzTraP2, band interpolation and Boltzmann transport, 5 runs (24 atoms, 8 bands): from 2 s (38 irreducible k-points) to 11 s (1,662 irreducible k-points) on 4 vCPUs (AMD EPYC), summing to 22 s.", "BoltzTraP2, band interpolation and Boltzmann transport (24 atoms, 8 bands, 4,600 irreducible k-points): 51 s on 32 vCPUs (Intel Xeon).", "Together these used 15 vCPU-hours."]}}